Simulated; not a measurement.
{"formula": "CaY2Ga9", "space_group": "P4/mmm", "property": "orbital make-up of the electronic states", "method": {"name": "r²SCAN, with Löwdin's projections of the states", "program": "our DFT code", "known_error": "In our tests on 61 crystals, our DFT code and VASP agreed within 0.05 eV on a centre and 1 point on a share nine times in ten, but another choice of orbitals often changes a share by 10 to 60% of itself, and typically moves a centre by 0.1 eV, or by 0.3 for an early metal's d and 0.7 for a metal's p."}, "notes": ["Our DFT code projects the states on free atoms' orbitals, made orthogonal by Löwdin's method, and our own script averages over energy, so counts and shares are approximate.", "A shell's centre is the mean energy of the middle 80% of its filled states, over all its element's atoms, and its marks are the means around their 10% and 90% points. Its count includes its share of the bonds, so a formally empty shell has one too.", "Energies are from the Fermi level, and states are counted down to −17 eV. A shell may have gaps between its marks, so its centre is a mean and needn't be a level. Weight in a distant band can pull a mark far out, and the centre too.", "Densities of states are of both spins, and are converged to about 5%, except beside narrow peaks and in dips. Those at the Fermi level are averaged over about 0.1 eV, so beside a steep edge they take in its tail.", "The rest of the states lies in shells that aren't named, such as most elements' outer s, or in no orbital, as between the atoms. Most metals' empty p shells aren't projected on, so their neighbours' counts and shares take in part of that weight.", "The empty d shell of Ca is projected on for the shares, and not for the counts.", "The d shells of Ca and Y are wide enough to take in part of the neighbours' states, so their weight in the filled states and at the Fermi level can be too high."], "values": {"filled_shells": {"Y 4d": {"electrons_per_atom": 2.4, "centre_eV": -2.69, "lower_mark_eV": -6.7, "upper_mark_eV": -0.5}, "Ga 4s": {"electrons_per_atom": 1.2, "centre_eV": -5.94, "lower_mark_eV": -9.1, "upper_mark_eV": -2.1}, "Ga 4p": {"electrons_per_atom": 2.0, "centre_eV": -3.11, "lower_mark_eV": -7.7, "upper_mark_eV": -0.7}}, "states_at_the_fermi_level_per_eV_per_atom": 0.46, "mean_states_per_eV_per_atom_in_ranges_from_the_fermi_level": {"−1.5 to 0 eV": 0.42, "−0.3 to 0 eV": 0.4, "0 to 0.3 eV": 0.44, "0 to 1.5 eV": 0.39}, "shares_at_the_fermi_level_percent": {"Ga 4p": 51, "Y 4d": 19, "Ga 4s": 19, "Ca 3d": 7, "the rest": 3}, "states_at_the_fermi_level_per_eV_per_atom_of_its_element": {"Ca 3d": 0.39, "Y 4d": 0.54, "Ga 4s": 0.12, "Ga 4p": 0.31}}, "structure": {"cell": {"a": 4.26, "c": 12.782}, "sites": [["Ca", "1a", 0, 0, 0], ["Y", "2g", 0, 0, 0.3353], ["Ga", "1c", 0.5, 0.5, 0], ["Ga", "2e", 0, 0.5, 0.5], ["Ga", "2h", 0.5, 0.5, 0.3339], ["Ga", "4i", 0, 0.5, 0.1665]], "relaxed_in": "r²SCAN", "starting_structure": "a calculated one from the Alexandria database"}, "ground_state": {"method": "r²SCAN", "program": "our DFT code", "energy_above_hull_meV_per_atom": 113, "magnetic_order": "none"}, "notes_on_the_results": {"notes": ["Within 1.5 eV of the Fermi level the density of states, per eV and atom and averaged over about 0.1 eV, is highest (0.58) at the lower end of that range. Within 1.5 eV of the Fermi level it is lowest (0.28) at +0.50 eV."]}, "run_times": {"this_property": ["Our DFT code, r²SCAN single point with density of states, 2 runs (12 atoms, 192 k-points, 1,536-point k-mesh for the density of states): 22 to 23 s each on 16 vCPUs (AMD EPYC).", "Of these, the runs added for the analysis of the shells (methods run: r²SCAN) used 5.9 vCPU-minutes.", "Of these, the runs added for the analysis of the Fermi level (methods run: r²SCAN) used 6.1 vCPU-minutes.", "A calculation may also rest on runs that weren't added for it."]}}